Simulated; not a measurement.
{"formula": "Ac3GaSi3", "space_group": "Imm2", "property": "magnetic ground state among collinear orders", "method": {"name": "r²SCAN", "program": "dft", "known_error": "On metals with no moment on V to Ni or in an f shell in our tests, it told rightly whether a magnet has a net moment or is an antiferromagnet in 4 of 7, gave moments to 7 of 18 that have no magnetic order, and made weak magnets' moments several times too large."}, "notes": ["The moments are spins alone, and a site's is that within a sphere whose radius is about 0.4 of its atom's shortest bond.", "A label such as Ac1 counts that element's sites, in the structure's order.", "The values with spin–orbit coupling rest on a further run, with no atom moved and the spins started along c. All the others leave it out.", "r²SCAN can give a metal moments that are too large, or that the real one lacks, and can choose the wrong order."], "caution": "Some of these results are doubtful; see the notes after them.", "values": {"magnetic_order": "ferromagnetic", "kind_of_order_is_decided_in_this_method": false, "net_moment_μB_per_formula_unit": 1.02, "magnetisation_T": 0.062, "site_moments_μB": {"Ac1": 0.14, "Ac2": 0.14}, "spin_polarisation_at_fermi_level_percent": -4, "with_spin_orbit": {"net_spin_moment_μB_per_formula_unit": 0.99}, "without_it_on_the_same_k_points": {"net_spin_moment_μB_per_formula_unit": 0.0}, "list_of_orders": [{"order": "parallel spins", "energy_meV_per_magnetic_atom": 0}, {"order": "no moments", "energy_meV_per_magnetic_atom": 44}]}, "structure": {"cell": {"a": 4.174, "b": 4.739, "c": 19.161}, "sites": [["Ac", "2a", 0, 0, 0], ["Ac", "2a", 0, 0, 0.3683], ["Ac", "2b", 0, 0.5, 0.6816], ["Ga", "2b", 0, 0.5, 0.2473], ["Si", "2a", 0, 0, 0.5491], ["Si", "2a", 0, 0, 0.8194], ["Si", "2b", 0, 0.5, 0.118]], "relaxed_in": "r²SCAN", "starting_structure": "a calculated one from the Alexandria database"}, "ground_state": {"method": "r²SCAN", "program": "dft", "energy_above_hull_meV_per_atom": 6}, "notes_on_the_results": {"notes": ["By their coarse meshes of k-points, the list's energies can be several meV off.", "The polarisation is averaged over about 0.1 eV, and is negative since it favours the minority spin.", "The magnetic order is undecided, since a rougher run with opposed spins, which are slight within the atomic spheres, ended near or below parallel spins and wasn't followed up. The values are for the lowest of the other states.", "No state is clearly lower than this one, of those found from seven collinear starts. The list's distances and energies, per magnetic atom, are from rougher runs with fewer k-points, on the structure relaxed from parallel spins. With the two compared states relaxed and with the full k-points, the best other state lies 40 meV per magnetic atom higher. Most of the moment lies outside the spheres of the atoms that count as magnetic, so these energies aren't couplings between those atoms' spins. One rougher run, whose opposed spins are slight within the atomic spheres, ended 3.0 meV per magnetic atom above parallel spins, and isn't counted among the other states. So parallel spins may lead by less or not at all. The atoms that count as magnetic here are 2/3 of the Ac.", "Its states at the Fermi level have no value with spin–orbit coupling, since the ground state and the further runs with it and without it don't all have the same net moment, which may or may not be the coupling's doing."]}}